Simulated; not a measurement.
{"formula": "La3ONSe2", "space_group": "C2/m", "property": "effective masses", "method": {"name": "r²SCAN without spin–orbit coupling or phonons, as the bare bands' conductivity masses, averaged over each edge's carriers at 300 K", "program": "The DFT code and BoltzTraP2 26.3.1", "known_error": "In our tests against HSE06 with spin–orbit coupling, r²SCAN's mean masses were 8% off for the electrons of 12 semiconductors and 13% off for the holes of nine, which were mostly too light."}, "notes": ["A carrier's mass is the harmonic mean over directions.", "The distance to the next band is the least at one k-point, among the states within 0.1 eV of the edge.", "Coordinates of k are in the reciprocal axes of the conventional cell.", "The remaining notes are on the crystal's structure and ground state.", "The gap in r²SCAN is typically 20 to 30% too narrow, by our tests."], "structure": {"cell": {"a": 16.218, "b": 4.165, "c": 10.097, "beta": 94.52}, "sites": [["La", "4i", 0.0327, 0, 0.2713], ["La", "4i", 0.2044, 0, 0.6738], ["La", "4i", 0.388, 0, 0.047], ["O", "4i", 0.4721, 0, 0.8539], ["N", "4i", 0.1047, 0, 0.8165], ["Se", "4i", 0.206, 0, 0.1553], ["Se", "4i", 0.3784, 0, 0.5126]], "relaxed_in": "r²SCAN", "starting_structure": "a calculated one, made by putting other elements into a structure from the Materials Project or the Crystallography Open Database and relaxing it with the learned potential PET-OMat"}, "values": {"electron_mass_mₑ": 0.95, "electron_masses_by_direction_mₑ": {"along b": 0.48, "at 16° from [101]": 1.6, "at 10° from [10−1]": 2.2}, "electron_density_of_states_mass_mₑ": 1.1, "effective_density_of_conduction_states_at_300_K_per_cm3": 2.9e+19, "conduction_bottom_at": "zone-boundary point k = (1, 0, 0)", "distance_to_the_next_conduction_band_eV": 0.29, "hole_mass_mₑ": 2.2, "hole_masses_by_direction_mₑ": {"at 8° from [10−1]": 1.6, "along b": 1.7, "at 23° from the normal to the ab plane": 6.2}, "hole_density_of_states_mass_mₑ": 3.3, "effective_density_of_valence_states_at_300_K_per_cm3": 1.5e+20, "valence_top_at": "near k = (0, 0.41, 0)", "distance_to_the_next_valence_band_eV": 0.12}, "ground_state": {"method": "r²SCAN", "program": "dft", "energy_above_hull_meV_per_atom": 6, "magnetic_order": "none"}, "run_times": {"this_property": ["r²SCAN single point with band energies, 5 runs (14 atoms, 36 k-points): from 12 s (bands at 50 k-points) to 30 s (bands at 292 k-points) on 16 vCPUs (AMD EPYC), summing to 1.9 min.", "r²SCAN single point with band energies (14 atoms, 36 k-points, bands at 1 k-point): 12 s on 4 vCPUs (AMD EPYC).", "BoltzTraP2, band interpolation and Boltzmann transport (14 atoms, 6 bands, 567 irreducible k-points): 4 s on 4 vCPUs (AMD EPYC).", "Together these used 32 vCPU-minutes."]}}